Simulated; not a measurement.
{"formula": "Y5Ru4Pd", "space_group": "P4/mmm", "property": "orbital make-up of the electronic states", "method": {"name": "r²SCAN, with Löwdin's projections of the states", "program": "our DFT code", "known_error": "In our tests on 61 crystals, our DFT code and VASP agreed within 0.05 eV on a centre and 1 point on a share nine times in ten, but another choice of orbitals often changes a share by 10 to 60% of itself, and typically moves a centre by 0.1 eV, or by 0.3 for an early metal's d and 0.7 for a metal's p."}, "notes": ["Our DFT code projects the states on free atoms' orbitals, made orthogonal by Löwdin's method, and our own script averages over energy, so counts and shares are approximate.", "A shell's centre is the mean energy of the middle 80% of its filled states, over all its element's atoms, and its marks are the means around their 10% and 90% points. Its count includes its share of the bonds, so a formally empty shell has one too.", "Energies are from the Fermi level, and states are counted down to −12 eV, or −17 for Y 4d. A shell may have gaps between its marks, so its centre is a mean and needn't be a level. Weight in a distant band can pull a mark far out, and the centre too.", "Densities of states are of both spins, and are converged to about 5%, except beside narrow peaks and in dips. Those at the Fermi level are averaged over about 0.1 eV, so beside a steep edge they take in its tail.", "The rest of the states lies in shells that aren't named, such as most elements' outer s, or in no orbital, as between the atoms. Most metals' empty p shells aren't projected on, so their neighbours' counts and shares take in part of that weight.", "The d shell of Y is wide enough to take in part of the neighbours' states, so its weight in the filled states and at the Fermi level can be too high."], "values": {"filled_shells": {"Y 4d": {"electrons_per_atom": 2.0, "centre_eV": -1.88, "lower_mark_eV": -3.3, "upper_mark_eV": -0.5}, "Ru 4d": {"electrons_per_atom": 7.5, "centre_eV": -1.47, "lower_mark_eV": -2.6, "upper_mark_eV": -0.6}, "Pd 4d": {"electrons_per_atom": 9.3, "centre_eV": -3.25, "lower_mark_eV": -3.9, "upper_mark_eV": -2.1}}, "states_at_the_fermi_level_per_eV_per_atom": 0.49, "mean_states_per_eV_per_atom_in_ranges_from_the_fermi_level": {"−1.5 to 0 eV": 1.46, "−0.3 to 0 eV": 0.57, "0 to 0.3 eV": 0.46, "0 to 1.5 eV": 0.43}, "shares_at_the_fermi_level_percent": {"Y 4d": 38, "Ru 4d": 37, "Pd 4d": 2, "the rest": 23}, "states_at_the_fermi_level_per_eV_per_atom_of_its_element": {"Y 4d": 0.38, "Ru 4d": 0.46, "Pd 4d": 0.087}}, "structure": {"cell": {"a": 3.417, "c": 17.002}, "sites": [["Y", "1a", 0, 0, 0], ["Y", "2g", 0, 0, 0.198], ["Y", "2g", 0, 0, 0.3943], ["Ru", "2h", 0.5, 0.5, 0.0996], ["Ru", "2h", 0.5, 0.5, 0.3005], ["Pd", "1d", 0.5, 0.5, 0.5]], "relaxed_in": "r²SCAN", "starting_structure": "a calculated one from the Alexandria database"}, "ground_state": {"method": "r²SCAN", "program": "our DFT code", "energy_above_hull_meV_per_atom": 17, "magnetic_order": "none"}, "notes_on_the_results": {"notes": ["Within 1.5 eV of the Fermi level the density of states, per eV and atom and averaged over about 0.1 eV, is highest (2.14) at the lower end of that range. Within 1.5 eV of the Fermi level it is lowest (0.28) at +0.55 eV."]}, "run_times": {"this_property": ["Our DFT code, r²SCAN single point with density of states (10 atoms, 300 k-points, 1,444-point k-mesh for the density of states): 20 s on 16 vCPUs (AMD EPYC)."]}}